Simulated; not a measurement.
{"formula": "Sr4Mg6F19", "space_group": "I23", "property": "magnetic ground state among collinear orders", "method": {"name": "r²SCAN", "program": "dft", "known_error": "On oxides and halides that come out as metals without a U in our tests, it told rightly whether a magnet has a net moment or is an antiferromagnet in 25 of 44, and gave moments to 32 of 38 that have no magnetic order. Its competing phases and elements may have used any of our builds. Put on one zero, their energies agreed within 0.13 meV per atom in nine of ten, but about one magnetic run in fifty ended in another state."}, "caution": "Some of these results are doubtful; see the notes after them.", "structure": {"cell": {"a": 9.152}, "sites": [["Sr", "8c", 0.1637, 0.1637, 0.1637], ["Mg", "12e", 0.1627, 0.5, 0], ["F", "2a", 0, 0, 0], ["F", "12d", 0.3523, 0, 0], ["F", "24f", 0.0338, 0.2888, 0.6719]], "relaxed_in": "r²SCAN", "starting_structure": "a calculated one from the Alexandria database"}, "values": {"magnetic_order": "none", "kind_of_order_is_decided_in_this_method": true, "net_moment_μB_per_formula_unit": 0.0}, "ground_state": {"method": "r²SCAN", "program": "dft", "energy_above_hull_meV_per_atom": 93}, "notes_on_the_results": {"notes": ["No moments survive from a start with parallel spins.", "The ground state's Fermi level lies about 1.1 eV above a gap of about 7.7 eV, with 1 electron between them for every 29 atoms.", "In our runs, under 1% of the halogen-rich crystals that began from a measured structure were metals without moments. So the real crystal may distort, split its valences or take moments, and have a gap, though HSE06 seldom opened one in such a metal's own structure."]}}